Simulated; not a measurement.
{"formula": "Ca3FeScSi3O12", "space_group": "Ia-3", "property": "band gap and magnetic moments under pressure", "method": {"name": "r²SCAN+U (U = 2.5 eV on Fe), from cells of slightly less and more volume with the shape and atoms relaxed, at 0 K", "program": "dft", "known_error": "In our tests of r²SCAN on nine mostly stiff crystals without moments, the gap's dE/d ln V was on average 1.0 eV from the measured one and its dE/dP 7 meV per GPa, though a soft crystal's error per GPa can be many times that, and those tests say nothing of a magnet's slopes."}, "notes": ["The remaining notes are on the crystal's structure and ground state.", "In our tests on oxides, the gap in r²SCAN with a U missed measured ones by 0.5 eV on average, and was about as often too wide as too narrow.", "r²SCAN+U can choose the wrong magnetic order, or give one to a crystal that really has none."], "structure": {"cell": {"a": 12.156}, "sites": [["Ca", "24d", 0.1251, 0, 0.25], ["Fe", "8a", 0, 0, 0], ["Sc", "8b", 0.25, 0.25, 0.25], ["Si", "24d", 0.3767, 0, 0.25], ["O", "48e", 0.0383, 0.0485, 0.656], ["O", "48e", 0.0916, 0.1991, 0.2914]], "relaxed_in": "r²SCAN+U (U = 2.5 eV on Fe)", "starting_structure": "a calculated one from the Materials Project"}, "values": {"gap_slope_with_pressure_meV_per_GPa": 14.7, "gap_slope_with_log_volume_eV": -2.2, "least_direct_gap_slope_with_log_volume_eV": -2.21, "log_moment_slope_with_log_volume": 0.0, "hydrostatic_bulk_modulus_GPa": 149}, "ground_state": {"method": "r²SCAN+U", "program": "dft", "energy_above_hull_meV_per_atom": 2, "band_gap_eV": 3.04, "magnetic_order": "antiferromagnetic"}, "notes_on_the_results": {"notes": ["With 2% less and more volume (steps of 0.02 in ln V), and the shape and atoms relaxed, in the same magnetic order, the pressure changes by +3.12 and −2.85 GPa, which is a bulk modulus of 149 GPa.", "The r²SCAN+U gap changes by +42 meV when squeezed and by −46 meV when stretched, so dE/d ln V is −2.20 eV and dE/dP is 14.7 meV per GPa.", "The gap stays direct, so the least direct gap has nearly the same slope.", "The integral of the spin density's size, which is 0.25 μB per atom, changes by 0.00% when squeezed and by 0.00% when stretched, so d ln m/d ln V is 0.00."]}, "run_times": {"this_property": ["r²SCAN+U relaxation in a fixed cell, 3 runs (160 atoms, 3×3×3 k-mesh, spin-polarised): from 2.8 min (3 steps) to 4.5 min (4 steps) on 16 vCPUs (Intel Xeon), summing to 11 min.", "r²SCAN+U single point with band energies, 3 runs (160 atoms, 3×3×3 k-mesh, bands at 25 k-points, spin-polarised): 2.4 to 4.1 min each on 16 vCPUs, summing to 9.3 min.", "Together these used 5.4 vCPU-hours."]}}